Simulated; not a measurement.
{"formula": "Ba2MnPdO6", "space_group": "R-3m", "property": "magnetic ordering temperature, exchange couplings and magnons", "method": {"name": "r²SCAN+U (U = 1.7 eV on Mn) fit to collinear orders' energies, with a classical Monte Carlo", "program": "The DFT code and UppASD 6.0.2", "known_error": "On oxides and fluorides with a U it was mostly too low, and came within a quarter of the measured ordering temperature for 7 of 9 in our first test but only 1 of 11 in a second, where it gave 0.1 to 2 times the measured one, and it was far too high for a ferromagnetic iodide."}, "notes": ["These values belong to the calculated collinear order, which may well not be the real one, and another order would have others.", "The couplings are from the energies of collinear orders, with the relaxed crystal held. 11 runs were made, in cells of up to 40 atoms. The k-meshes have 32 to 64 points.", "The Curie–Weiss temperature is much rougher than an ordering temperature, and can have the wrong sign where couplings compete.", "A coupling's neighbours are the number of such pairs that an atom of its first site has, on average.", "With the same couplings, quantum spins S would have mean-field and Curie–Weiss temperatures (S + 1)/S times as large as these classical ones.", "With a U the couplings and magnons may still be too strong. Classical spins order too low, which can hide that in the temperature.", "An element's sites are numbered as they come in the structure.", "The remaining notes are on the crystal's structure and ground state.", "In our tests on oxides, the gap in r²SCAN with a U missed measured ones by 0.5 eV on average, and was about as often too wide as too narrow.", "r²SCAN+U can choose the wrong magnetic order, or give one to a crystal that really has none."], "caution": "Some of these results are doubtful; see the notes after them.", "structure": {"cell": {"a": 5.717, "c": 28.336}, "sites": [["Ba", "6c", 0, 0, 0.1227], ["Ba", "6c", 0, 0, 0.2902], ["Mn", "3a", 0, 0, 0], ["Mn", "3b", 0, 0, 0.5], ["Pd", "6c", 0, 0, 0.4099], ["O", "18h", 0.149, 0.851, 0.4574], ["O", "18h", 0.1569, 0.8431, 0.04]], "relaxed_in": "r²SCAN+U (U = 1.7 eV on Mn)", "starting_structure": "a calculated one from the Alexandria database"}, "values": {"neel_temperature_K": null, "mean_field_temperature_K": null, "curie_weiss_temperature_K": -17, "model_keeps_the_order": null, "magnon_bandwidth_meV": null, "mean_spins_with_what_they_induce_μB": {"Mn1": 3.0, "Mn2": 3.0}, "chief_couplings": [{"pair": "Mn1–Mn1", "distance_Å": 5.72, "neighbours": 6, "spins": "67% opposed", "J_meV": -0.53}, {"pair": "Mn2–Mn2", "distance_Å": 5.72, "neighbours": 6, "spins": "67% opposed", "J_meV": -0.32}, {"pair": "Mn1–Mn2", "distance_Å": 5.76, "neighbours": 6, "spins": "67% opposed", "J_meV": -0.3}]}, "ground_state": {"method": "r²SCAN+U", "program": "dft", "energy_above_hull_meV_per_atom": 52, "magnetic_order": "antiferromagnetic", "kind_of_order_is_decided_in_this_method": false}, "notes_on_the_results": {"notes": ["They are fitted to E = −Σ J e·e over pairs of unit vectors, so a positive J favours parallel spins. There are 4 couplings, out to 8.1 Å, which take in those of longer bonds. Of the couplings, 1 is too small to tell from none, and taken as none. The fit misses the energies by 0.17 meV per spin, where those energies span 3.1 meV per spin. So large a misfit could hide weak couplings that matter, so the results are rough.", "All of one atom's couplings add up to: Mn1 +1.64, Mn2 +1.24 meV. In such a sum each counts as positive where it favours this order. In the model, parallel spins lie 2.9 meV per spin above this order, with the structure held.", "Cooled in UppASD, the model ends in a spiral or canted state, 0.02 meV per spin below this order. That gain is 2.6% of the cooled state's energy. In that state the Mn1–Mn1 pairs at 5.72 Å that are parallel in this order have a mean cosine of +0.31, and the Mn1–Mn2 pairs at 5.76 Å that are opposed in this order have a mean cosine of −0.76. The gain is under twice what the fit misses its own energies by, so it doesn't show which state is really lower.", "In a classical Monte Carlo (UppASD) the cooled state orders at 1.8 K, against 6.1 K in mean field. Since that state isn't the collinear order that was calculated, neither of its temperatures is given as a value. Many other orders have almost the same energy, and the order in which the simulated sample began may only be frozen in, so the Monte Carlo's figure is an upper bound.", "The remaining notes are on the crystal's structure and ground state.", "The magnetic order is undecided, since the lowest states are too close to rank with confidence."]}, "run_times": {"this_property": ["r²SCAN+U single point, 9 runs (40 atoms, spin-polarised): from 17 s (49 k-points) to 41 s (36 k-points) on 16 vCPUs (AMD EPYC), summing to 3.8 min.", "r²SCAN+U single point, 2 runs (20 atoms, 64 k-points, spin-polarised): 15 to 17 s each on 4 vCPUs (AMD EPYC).", "UppASD, classical Heisenberg Monte Carlo temperature scan with the model's ground state (4 spins and 24 couplings per cell, supercells of some thousands of spins): 2.6 min on 16 vCPUs (AMD EPYC).", "Together these used 1.7 vCPU-hours."]}}